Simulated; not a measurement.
{"step": "Ti(CH3)(NH2)Cl3* → Ti(CH3)Cl3* + NH2*", "face": "TiN(100)", "about": "Part of a network of reactions for the thermal atomic layer deposition of TiN on itself. The slab was cut from the crystal at rev-vdW-DF2's lattice (a = 4.230 Å), and is 6.4 Å thick, with its lowest 50% of atoms held and N and Ti outermost. In rev-vdW-DF2 it had the lowest surface energy of 6 endings with the film's own formula, of 6 low-index faces that aren't polar, each in its smallest cell. In rev-vdW-DF2's tests of this slab with Cl, CO and an adatom, a finer k-mesh than the energies' moved an energy of adsorption by up to 0.03 eV (1.4%), a wider cell (where the site was the same) by 0.010 eV (0.5%), and more held layers by 0.12 eV (6.2%), where the percentages are of those energies' mean size. Its low work function can bring the program's warning of density in the vacuum, but 7.5 Å more vacuum moved the energies of NH₃, NH₂ and Br by under 0.001 eV (0.1% of their binding). Vibrations are taken on a rigid slab, so by the reduced mass the stretch of a bond to one of its N, other than H's, can be a quarter or more too low.", "method": "Plane-wave PAW DFT in our DFT code. rev-vdW-DF2 made the structures and vibrations, from starts that learned potentials proposed, and r²SCAN+rVV10, optB88-vdW and RPBE are single points on those structures. optB88-vdW is close kin to rev-vdW-DF2, so their agreement shows little, and RPBE has no dispersion, so it binds large fragments too weakly. A star marks what is adsorbed. Each fragment is alone in its cell on a clean face, where a film that grows is crowded and rough. Energies are electronic, with no zero-point energy unless they say so. The slab is Ti48N48, with its lowest 48 atoms held, in a cell of 1.07 nm² by 25 Å, with a dipole correction. Its k-mesh is 2×2 shifted for structures and 3×3 for energies, which are extrapolated from a Gaussian smearing of 0.2 eV. Each energy had a search for lower electronic states. rev-vdW-DF2's also tested for a magnet, and the other methods have spin only where it found one. Wavenumbers are with the slab held still, so by the reduced mass the stretch of a bond to one of its atoms is too low, by up to about half where that atom is much the lighter. Reactants and products are each at their lowest found, and apart, from runs that aren't among those timed here. For a metal complex that any cycle doses, a whole silane, H2, O2, O3 and N2O, that is only among the forms in which it lands from the gas. Atoms count as bonded within 1.22 times the sum of their covalent radii plus 0.1 Å, and hollows of different stacking aren't told apart.", "search": "The learned potential PET-MAD began 18 scans and 40 guesses with the bonds half made, and refined the lowest, which it also tried at 24 other places. Another learned potential climbed from 32 copies of the lowest tops. DFT tried 1 of the lowest paths, and a lower one may exist. Moves between sites and conformers are taken to be faster than the step. One calculator jumped between all these structures, which is the likely cause of any warning on its trajectory's energy.", "known_errors": ["Against 15 barriers of small molecules on Ru, Rh, Ir and NiAl, derived from measurements (three are those of functionals that match molecular beams, one of them RPBE), the mean absolute error was 0.41 eV (46% of the mean size) in rev-vdW-DF2, 0.50 (55%) in r²SCAN+rVV10, 0.35 (39%) in optB88-vdW and 0.16 (18%) in RPBE. On average rev-vdW-DF2 put the 7 from the gas 0.56 eV (77%) too low, the 5 splittings on the surface 0.29 eV (31%) too low and the 3 recombinations 0.28 eV (22%) too high. In rev-vdW-DF2, 29 differences between them of over 0.2 eV (0.87 on average) were 58% off, and 86% had the right sign. So rev-vdW-DF2 missed our pass mark (0.2 eV and 25%, with differences under 50% off and 85% right in sign). RPBE met it. Trends between faces are barely tested. No measured case had a halogen, a precursor or a large ligand, or was on Mo or a silicide.", "In all 26 whole reactions that were checked against tabulated enthalpies (of metal halides, carbonyls and RuO₄), all four methods put the way from the gaseous precursor to the film too far uphill, by a mean 1.6 to 1.9 eV a molecule (47% to 57% of the mean size). Their spread doesn't show this error, and how it's shared among the steps is unknown.", "A random 162 steps were searched again on PET-MAD alone, about three times as hard and from another seed. In rev-vdW-DF2 its top was over 0.1 eV lower (about 14% of a typical barrier) in 24, and that much higher in 11. Only 10 of the lower ones were converged saddles that lead to the products, and those were at most 0.5 eV lower.", "As a test of the program alone, VASP made r²SCAN+rVV10 single points on the same structures for 1099 steps of smaller fragments without spin. Its barriers differed from our DFT code's by a mean 0.004 eV (0.6% of their mean size), and by at most 0.03."], "outcome": "The top is a saddle that was converged on DFT's forces, with a negative curvature along its mode. DFT relaxations from its two sides gave the structures before and after it. Those could stop at 0.05 eV/Å, so either may be a shelf and no true minimum.", "top_above_the_reactants_eV": {"rev-vdW-DF2": 1.15, "r²SCAN+rVV10": 1.23, "optB88-vdW": 1.15, "RPBE": 1.18, "range": "0.08 eV, 7% of their mean size (0.08 eV without RPBE)"}, "reaction_energy_eV": {"rev-vdW-DF2": 0.21, "r²SCAN+rVV10": 0.21, "optB88-vdW": 0.2, "RPBE": 0.26, "range": "0.06 eV, 27% of their mean size (0.01 eV without RPBE)", "signs": "agree"}, "rates": {"about": "By transition-state theory, at kT/h over the highest in free energy of the top and the two sides, with no tunnelling, diffusion or count of equivalent paths. Where two fragments meet, a constant is per site, and is to be multiplied by both coverages. The adsorbate's atoms vibrate harmonically on a rigid slab, with imaginary modes and those under 50 cm⁻¹ raised to that, which understates the entropy of what is loosely bound.", "°C": [200, 300, 400], "forward": {"rev-vdW-DF2_zero_point_change_to_the_top_eV": -0.02, "rev-vdW-DF2_prefactor_over_the_top_at_300_°C_per_s": "2.1e+12", "log10_rate_constant_per_s": {"rev-vdW-DF2": [0.2, 2.4, 3.9], "r²SCAN+rVV10": [-0.7, 1.6, 3.2], "optB88-vdW": [0.3, 2.4, 3.9], "RPBE": [-0.1, 2.1, 3.6], "range": [1.0, 0.8, 0.7], "range_without_RPBE": [1.0, 0.8, 0.7]}}, "backward": {"rev-vdW-DF2_zero_point_change_to_the_top_eV": 0.04, "rev-vdW-DF2_prefactor_over_the_top_at_300_°C_per_s": "2.3e+12", "log10_rate_constant_per_s": {"rev-vdW-DF2": [2.0, 3.8, 5.0], "r²SCAN+rVV10": [1.1, 3.0, 4.4], "optB88-vdW": [1.9, 3.7, 5.0], "RPBE": [2.2, 3.9, 5.2], "range": [1.1, 0.9, 0.8], "range_without_RPBE": [0.9, 0.8, 0.6]}}}, "in_rev-vdW-DF2": {"apart": {"Ti(CH3)(NH2)Cl3*": "Ti to 1 N and 4 Ti; Cl to 1 Ti (×3); N to 1 Ti", "Ti(CH3)Cl3*": "Ti to 1 N and 4 Ti; C to 1 Ti; Cl to 1 Ti (×3)", "NH2*": "N to 1 Ti"}, "along_the_path": {"before": {"eV_against_the_top_on_the_structures_mesh": -1.17, "parting_Ti1–N9_Å": 2.08, "bonded": "Ti to 1 N and 4 Ti; Cl to 1 Ti (×3); N to 1 Ti"}, "top": {"eV_against_the_top_on_the_structures_mesh": 0.0, "parting_Ti1–N9_Å": 3.01, "bonded": "Ti to 1 N and 4 Ti; Cl to 1 Ti (×3); N to 2 Ti"}, "after": {"eV_against_the_top_on_the_structures_mesh": -0.16, "parting_Ti1–N9_Å": 3.68, "bonded": "Ti to 1 N and 4 Ti; Cl to 1 Ti (×3); N to 2 Ti"}}, "at_the_top": {"bonds_to_the_slab_Å": {"Ti1–N(s)": [2.1], "Ti1–Ti(s)": [3.08, 3.1, 3.14, 3.17], "Cl6–Ti(s)": [2.47], "Cl7–Ti(s)": [2.52], "Cl8–Ti(s)": [2.5], "N9–Ti(s)": [2.13, 2.52]}, "own_bonds_Å": {"Ti1–C2": 2.14, "Ti1–Cl6": 2.4, "Ti1–Cl7": 2.36, "Ti1–Cl8": 2.4}, "bader_charge_e": -1.16, "bader_charges_e": {"Ti1": 1.75, "C2": -0.4, "Cl6": -0.65, "Cl7": -0.64, "Cl8": -0.65, "N9": -1.22}, "work_function_eV": {"clean": 3.17, "with_it": 4.4}, "d_band_centre_of_the_bonded_atoms_when_clean_eV": 0.79, "largest_move_of_a_slab_atom_Å": 0.2, "wavenumbers_cm-1": "170i 76 83 85 117 152 160 169 182 191 197 233 246 250 263 312 319 416 435 515 565 609 660 741 1103 1374 1387 1485 2897 2990 3029 3347 3445", "structure_Å": "Ti1 0.00 0.00 2.23; C2 0.97 0.14 4.14; H3 1.87 -0.48 4.23; H4 0.20 -0.28 4.80; H5 1.20 1.17 4.48; Cl6 0.51 -2.34 2.46; Cl7 -2.29 -0.50 2.50; Cl8 -0.52 2.33 2.45; N9 2.64 1.38 1.82; H10 2.01 1.97 2.38; H11 3.30 0.93 2.47; Ti(s) -0.50 2.06 -0.03; Ti(s) -2.17 -0.50 -0.02; Ti(s) 0.37 -2.17 0.00; Ti(s) 2.10 0.40 0.02; N(s) -0.03 -0.05 0.14; Ti(s) 3.63 2.78 -0.02"}}, "run_times": ["a search for a fragment's poses with the learned potential PET-MAD (107 atoms): 688 s on 16 vCPUs (AMD EPYC).", "a search for a step's saddles with the learned potential PET-MAD (107 atoms): 673 s on 16 vCPUs (AMD EPYC).", "rev-vdW-DF2 search for a saddle and its ends in our DFT code, with the learned potential PET-MAD choosing the steps (107 atoms): 673 s on 16 vCPUs (AMD EPYC).", "rev-vdW-DF2 relaxation of a slab in our DFT code (96 atoms): 72 s on 16 vCPUs (Intel Xeon).", "rev-vdW-DF2 single point on a slab in our DFT code, with a search for lower electronic states, 3 runs (96 to 107 atoms): 53 to 1,219 s each on 16 vCPUs (AMD EPYC, Intel Xeon).", "r²SCAN+rVV10 single point on a slab in our DFT code, with a search for lower electronic states, 2 runs (96 to 107 atoms): 141 to 194 s each on 16 vCPUs (AMD EPYC).", "optB88-vdW single point on a slab in our DFT code, with a search for lower electronic states, 2 runs (96 to 107 atoms): 53 to 188 s each on 16 vCPUs (AMD EPYC, Intel Xeon).", "RPBE single point on a slab in our DFT code, with a search for lower electronic states, 2 runs (96 to 107 atoms): 125 to 179 s each on 16 vCPUs (Intel Xeon).", "searches for saddles and their ends with a learned potential, and not DFT (107 atoms): 25 s on one shared H100.", "rev-vdW-DF2 force constants of an adsorbate by finite differences in our DFT code, 2 runs (107 atoms): 936 to 1,662 s each on 16 vCPUs (Intel Xeon)."]}